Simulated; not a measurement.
{"formula": "Ba2MgZn7", "space_group": "P-4m2", "property": "Bader charges", "method": {"name": "r²SCAN, with Bader's analysis of the density", "program": "our DFT code", "known_error": "In our tests on over 100 crystals, our DFT code's and VASP's mean charges of an element differed by 0.01 e in the median, and by about 0.3 e at most, in perchlorates, where our DFT code's match a calculation with all the electrons."}, "notes": ["Sites are numbered by element in the order of the structure's list, and are given only where an element's atoms differ by 0.05 e or more.", "A Bader charge is not an oxidation state: in a salt it's usually smaller, and in an alloy it also counts how the atoms share the space.", "Our own script averages the atoms' charges, and gives any maximum of the density on a bond between two like atoms of a non-metal or metalloid to those atoms.", "Electrons between the atoms, as in an electride, count as an atom's unless the density has a maximum there."], "structure": {"cell": {"a": 4.458, "c": 11.511}, "sites": [["Ba", "2g", 0, 0.5, 0.2621], ["Mg", "1a", 0, 0, 0], ["Zn", "1b", 0.5, 0.5, 0], ["Zn", "1c", 0.5, 0.5, 0.5], ["Zn", "1d", 0, 0, 0.5], ["Zn", "2g", 0, 0.5, 0.6145], ["Zn", "2g", 0, 0.5, 0.8624]], "relaxed_in": "r²SCAN", "starting_structure": "a calculated one from the Alexandria database"}, "values": {"mean_charges_e": {"Ba": 1.2, "Mg": 1.3, "Zn": -0.53}, "charges_of_unlike_sites_e": {"Zn1": -0.52, "Zn2": -0.23, "Zn3": -0.23, "Zn4": -0.39, "Zn5": -0.97}, "mean_basin_volumes_Å3": {"Ba": 27.6, "Mg": 9.6, "Zn": 23.4}}, "ground_state": {"method": "r²SCAN", "program": "our DFT code", "energy_above_hull_meV_per_atom": 62, "magnetic_order": "none"}, "run_times": {"this_property": ["Our DFT code, r²SCAN single point with Bader charges (10 atoms, 384 k-points): 32 s on 4 vCPUs (AMD EPYC)."]}}